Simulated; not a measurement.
{"formula": "FeNi9Ga2", "space_group": "P4/mmm", "property": "orbital make-up of the electronic states", "method": {"name": "r²SCAN, with Löwdin's projections of the states", "program": "our DFT code", "known_error": "In our tests on 61 crystals, our DFT code and VASP agreed within 0.05 eV on a centre and 1 point on a share nine times in ten, but another choice of orbitals often changes a share by 10 to 60% of itself, and typically moves a centre by 0.1 eV, or by 0.3 for an early metal's d and 0.7 for a metal's p."}, "notes": ["Our DFT code projects the states on free atoms' orbitals, made orthogonal by Löwdin's method, and our own script averages over energy, so counts and shares are approximate.", "A shell's centre is the mean energy of the middle 80% of its filled states, over all its element's atoms, and its marks are the means around their 10% and 90% points. Its count includes its share of the bonds, so a formally empty shell has one too.", "Energies are from the Fermi level, and states are counted down to −12 eV, or −17 for Ga 4s and Ga 4p. A shell may have gaps between its marks, so its centre is a mean and needn't be a level. Weight in a distant band can pull a mark far out, and the centre too.", "Densities of states are of both spins, and are converged to about 5%, except beside narrow peaks and in dips. Those at the Fermi level are averaged over about 0.1 eV, so beside a steep edge they take in its tail.", "The rest of the states lies in shells that aren't named, such as most elements' outer s, or in no orbital, as between the atoms. Most metals' empty p shells aren't projected on, so their neighbours' counts and shares take in part of that weight.", "The remaining notes are on the crystal's structure and ground state.", "r²SCAN can give a metal moments that are too large, or that the real one lacks, and can choose the wrong order."], "values": {"filled_shells": {"Fe 3d": {"electrons_per_atom": 6.6, "centre_eV": -3.65, "lower_mark_eV": -5.3, "upper_mark_eV": -1.3}, "Ni 3d": {"electrons_per_atom": 8.8, "centre_eV": -2.14, "lower_mark_eV": -4.0, "upper_mark_eV": -0.8}, "Ga 4s": {"electrons_per_atom": 1.3, "centre_eV": -7.51, "lower_mark_eV": -9.9, "upper_mark_eV": -2.3}, "Ga 4p": {"electrons_per_atom": 2.6, "centre_eV": -4.38, "lower_mark_eV": -7.5, "upper_mark_eV": -1.7}}, "states_at_the_fermi_level_per_eV_per_atom": 0.46, "mean_states_per_eV_per_atom_in_ranges_from_the_fermi_level": {"−1.5 to 0 eV": 1.71, "−0.3 to 0 eV": 0.49, "0 to 0.3 eV": 0.59, "0 to 1.5 eV": 0.61}, "shares_at_the_fermi_level_percent": {"Ni 3d": 78, "Ga 4p": 5, "Fe 3d": 3, "Ga 4s": 2, "the rest": 11}, "states_at_the_fermi_level_per_eV_per_atom_of_its_element": {"Fe 3d": 0.19, "Ni 3d": 0.48, "Ga 4s": 0.068, "Ga 4p": 0.14}}, "structure": {"cell": {"a": 3.534, "c": 10.573}, "sites": [["Fe", "1a", 0, 0, 0], ["Ni", "1c", 0.5, 0.5, 0], ["Ni", "2e", 0, 0.5, 0.5], ["Ni", "2h", 0.5, 0.5, 0.3327], ["Ni", "4i", 0, 0.5, 0.1633], ["Ga", "2g", 0, 0, 0.3329]], "relaxed_in": "r²SCAN", "starting_structure": "a calculated one from the Materials Project"}, "ground_state": {"method": "r²SCAN", "program": "our DFT code", "energy_above_hull_meV_per_atom": 0, "magnetic_order": "ferromagnetic"}, "notes_on_the_results": {"notes": ["Within 1.5 eV of the Fermi level the density of states, per eV and atom and averaged over about 0.1 eV, is highest (2.90) at −1.40 eV. It stays above half of that from −2.12 to −0.68 eV, which reaches beyond those 1.5 eV. Within 1.5 eV of the Fermi level it is lowest (0.38) at the upper end of that range."]}, "run_times": {"this_property": ["Our DFT code, r²SCAN single point with density of states (12 atoms, 400 k-points, 2,527-point k-mesh for the density of states, spin-polarised): 62 s on 16 vCPUs (AMD EPYC)."]}}